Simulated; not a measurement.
{"formula": "CuScCl4", "space_group": "C2/c", "property": "one free layer's structure and bands, and the energy to peel it off the crystal", "method": {"name": "r²SCAN+rVV10, with HSE06 for the gap that is marked so", "program": "dft", "known_error": "In our tests its exfoliation energies lay within the wide scatter of measurements for three crystals and 35% under the one measurement for a fourth, the gaps of 11 monolayers were on average a fifth narrower than tunnelling spectra give on a substrate (which itself narrows them), and the ionisation energies of three dichalcogenides were within 0.15 eV of the usual values on a substrate, so that with the narrow gaps their affinities came out 0.4 to 0.6 eV too large, while wide-gap BN's ionisation energy was 1.5 eV too small. Those tests were all without HSE06."}, "notes": ["Energies are for each Å² that the layer has in the crystal.", "Here k is in the reciprocal vectors of the layer's cell.", "The layer's values leave out spin–orbit coupling.", "The layer was relaxed with about 14 Å of vacuum between its images, keeping its symmetry, and wasn't tested for distortions or unstable vibrations.", "The space group and the ground state are the bulk crystal's, as are the sizes of the errors in the later notes, though their warnings about the method hold for the layer too.", "The remaining notes are on the crystal's structure and ground state.", "r²SCAN binds monovalent Cu in halides too weakly against divalent Cu and the metal, by 0.3 to 0.5 eV for each Cu atom in our tests against measurement. So it makes the real CuCl, CuBr and CuI unstable, and halides with less Cu too stable.", "r²SCAN+rVV10 puts Cu's and Ag's filled d levels too high, so such a compound's gap is typically 1 to 2 eV too narrow, and can close."], "caution": "Some of these results are doubtful; see the notes after them.", "structure": {"free_layer": {"layer_group_in_its_standard_setting": "p112/a", "cell": {"a": 5.877, "b": 6.047, "gamma": 100.66}, "columns": ["element", "x", "y", "height_Å"], "atoms": [["Cu", 0.0, 0.25, -2.119], ["Cu", 0.0, 0.75, 2.119], ["Sc", 0.5, 0.75, -1.181], ["Sc", 0.5, 0.25, 1.181], ["Cl", 0.2473, 0.545, -2.84], ["Cl", 0.7527, 0.955, -2.84], ["Cl", 0.2597, 0.0435, -0.787], ["Cl", 0.7403, 0.4566, -0.787], ["Cl", 0.2597, 0.5434, 0.787], ["Cl", 0.7403, 0.9566, 0.787], ["Cl", 0.2473, 0.045, 2.84], ["Cl", 0.7527, 0.455, 2.84]], "relaxed_in": "r²SCAN+rVV10"}, "bulk_crystal": {"cell": {"a": 7.591, "b": 14.937, "c": 6.212, "beta": 127.94}, "sites": [["Cu", "4e", 0, 0.1584, 0.25], ["Sc", "4e", 0, 0.5691, 0.25], ["Cl", "8f", 0.2232, 0.3136, 0.7491], ["Cl", "8f", 0.2398, 0.4477, 0.2565]], "relaxed_in": "r²SCAN+rVV10", "starting_structure": "a calculated one from the Alexandria database"}}, "values": {"exfoliation_energy_meV_per_Å2": null, "exfoliation_energy_without_relaxing_the_layer_meV_per_Å2": 17.0, "layer_band_gap_eV": null, "layer_spacing_in_the_crystal_Å": 7.47, "shortest_contact_between_layers_Å": 3.38}, "ground_state": {"method": "r²SCAN+rVV10", "program": "dft", "energy_above_hull_meV_per_atom": 58, "magnetic_order": "none"}, "notes_on_the_results": {"notes": ["The state of the free layer is in doubt, since its cell was still changing at our limit on its steps. So the relaxed layer's figures are unreliable, and none is given as a value. Its structure is given as its runs left it.", "Where the edges lie is less sure than the gap, since other valleys may come close.", "In HSE06, by the DFT code, at the same positions and without spin–orbit coupling, the layer's gap is 3.25 eV, indirect by 0.15 eV. The crystal's gap in HSE06 is 3.22 eV.", "The shortest contact between the crystal's layers is Cu–Cl, which may be partly a chemical bond, unlike those in the van der Waals crystals of our tests."]}, "run_times": {"this_property": ["r²SCAN+rVV10 single point, 5 runs (12 atoms): from 13 s (16 k-points, cell with vacuum) to 20 s (4×4×4 k-mesh) on 4 vCPUs (Intel Xeon), summing to 83 s.", "r²SCAN+rVV10 single point, 2 runs (12 atoms, 4×4×4 k-mesh): 6 to 8 s each on 16 vCPUs (Intel Xeon).", "r²SCAN+rVV10 relaxation in a fixed cell, 12 runs (12 atoms, 16 k-points, cell with vacuum): from 7 s to 27 s (both of those: 4 steps) on 16 vCPUs (Intel Xeon), summing to 2.2 min.", "r²SCAN+rVV10 single point with band energies, 2 runs (12 atoms, 16 k-points, cell with vacuum): 28 s (bands at 61 k-points) and 58 s (bands at 52 k-points) on 16 vCPUs (Intel Xeon).", "HSE06 single point with band energies (12 atoms, 16 k-points, bands at 5 k-points, cell with vacuum): 26 s on 32 vCPUs (Intel Xeon).", "HSE06 single point with band energies (12 atoms, 45 k-points, bands at 3 k-points): 37 s on 16 vCPUs (Intel Xeon).", "Together these used 92 vCPU-minutes."]}}